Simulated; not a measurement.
{"formula": "Cs2BeF4", "space_group": "Pnma", "property": "phonon spectrum", "method": {"name": "harmonic phonons by finite displacements in r²SCAN", "program": "The DFT code for the forces and phonopy 4.13 for the interpolation, with our own scripts for the force constants and sums", "known_error": "In our tests of r²SCAN on insulators without moments, the highest optical frequency at Γ, without any longitudinal shift, was typically 1.3% from the measured one (91 crystals) and the entropy at 298 K 1.2% (62), with nine in ten within about 6 and 4%, but one soft polar mode was 30% too low."}, "notes": ["The force constants are from frozen waves at 8 distinct wavevectors, on a superlattice that is at least 12 Å across.", "The LO–TO splitting is from Born charges and ε∞ found by perturbation theory with r²SCAN.", "The optical frequencies at Γ are without the shift of the longitudinal modes.", "The sums over the modes are given whether or not the crystal survives to each temperature, and leave out anharmonicity and thermal expansion.", "An instability between the calculated wavevectors could be missed, as could a weak one to a uniform strain.", "The Debye temperature is that of a Debye spectrum with the same mean frequency, and can lie far from the usual one, which rests on the sound waves.", "The dispersion's lines are in the reciprocal axes of the conventional cell, and run from Γ up to the wave that doubles the primitive cell. A point with * is interpolated, which is least sure for the lowest branches, and can make a real mode imaginary. At ζ = 0 the longitudinal modes have their shift for that direction.", "Wavevectors q are in the reciprocal axes of the conventional cell.", "The remaining notes are on the crystal's structure and ground state.", "The gap of a halide in r²SCAN is typically 25 to 35% too narrow, by our tests."], "caution": "The crystal's structure or ground state is in some doubt; see the notes after the results.", "values": {"has_imaginary_modes": false, "highest_frequency_cm-1": 865, "optical_frequencies_at_gamma_cm-1": [43, 45, 47, 48, 50, 52, 54, 55, 57, 61, 62, 62, 63, 65, 66, 67, 70, 70, 75, 80, 82, 82, 83, 87, 89, 94, 95, 101, 101, 104, 104, 107, 108, 112, 112, 113, 114, 116, 116, 118, 121, 121, 122, 134, 144, 245, 249, 250, 250, 252, 254, 254, 260, 363, 364, 364, 367, 370, 371, 372, 373, 373, 373, 375, 380, 542, 542, 542, 543, 787, 791, 796, 796, 797, 798, 798, 810, 819, 823, 836, 842], "highest_longitudinal_frequency_at_gamma_cm-1": 865, "frequencies_at_zone_boundary_cm-1": {"q = (0, 0, 1/2)": [27, 27, 27, 27, 46, 46, 52, 52, 53, 53, 55, 55, 60, 60, 61, 61, 66, 66, 67, 67, 71, 71, 81, 81, 85, 85, 87, 87, 93, 93, 103, 103, 107, 107, 109, 109, 111, 111, 114, 114, 117, 117, 117, 117, 125, 125, 162, 162, 247, 247, 250, 250, 254, 254, 256, 256, 362, 362, 368, 368, 371, 371, 372, 372, 373, 373, 379, 379, 542, 542, 543, 543, 792, 792, 796, 796, 798, 798, 814, 814, 833, 833, 842, 842], "q = (1/2, 0, 1/2)": [34, 34, 38, 38, 40, 40, 44, 44, 55, 55, 58, 58, 64, 64, 64, 64, 64, 64, 71, 71, 73, 73, 77, 77, 81, 81, 85, 85, 96, 96, 102, 102, 104, 104, 106, 106, 115, 115, 115, 115, 116, 116, 116, 116, 147, 147, 148, 148, 250, 250, 252, 252, 252, 252, 257, 257, 363, 363, 368, 368, 371, 371, 371, 371, 373, 373, 373, 373, 542, 542, 544, 544, 793, 793, 796, 796, 797, 797, 801, 801, 843, 843, 848, 848], "q = (1/2, 0, 0)": [34, 34, 35, 35, 45, 45, 50, 50, 51, 51, 57, 57, 59, 59, 60, 60, 68, 68, 69, 69, 71, 71, 79, 79, 86, 86, 87, 87, 95, 95, 102, 102, 104, 104, 106, 106, 112, 112, 114, 114, 117, 117, 118, 118, 134, 134, 160, 160, 248, 248, 252, 252, 252, 252, 257, 257, 363, 363, 367, 367, 371, 371, 372, 372, 373, 373, 373, 373, 542, 542, 544, 544, 789, 789, 796, 796, 797, 797, 805, 805, 836, 836, 855, 855], "q = (0, 1/2, 0)": [41, 41, 42, 42, 47, 47, 51, 51, 54, 54, 55, 55, 59, 59, 60, 60, 72, 72, 72, 72, 76, 76, 78, 78, 88, 88, 92, 92, 98, 98, 102, 102, 105, 105, 109, 109, 109, 109, 113, 113, 123, 123, 123, 123, 127, 127, 141, 141, 246, 246, 249, 249, 261, 261, 263, 263, 362, 362, 365, 365, 369, 369, 373, 373, 377, 377, 385, 385, 542, 542, 542, 542, 789, 789, 793, 793, 806, 806, 815, 815, 823, 823, 839, 839], "q = (1/2, 1/2, 0)": [43, 43, 43, 43, 50, 50, 50, 50, 55, 55, 55, 55, 60, 60, 60, 60, 71, 71, 71, 71, 83, 83, 83, 83, 91, 91, 91, 91, 102, 102, 102, 102, 106, 106, 106, 106, 110, 110, 110, 110, 122, 122, 122, 122, 137, 137, 137, 137, 248, 248, 248, 248, 262, 262, 262, 262, 362, 362, 362, 362, 369, 369, 369, 369, 379, 379, 379, 379, 542, 542, 542, 542, 791, 791, 791, 791, 810, 810, 810, 810, 835, 835, 835, 835], "q = (0, 1/2, 1/2)": [44, 44, 45, 45, 46, 46, 48, 48, 53, 53, 54, 54, 60, 60, 62, 62, 65, 65, 75, 75, 76, 76, 79, 79, 89, 89, 91, 91, 99, 99, 100, 100, 104, 104, 110, 110, 111, 111, 112, 112, 120, 120, 122, 122, 132, 132, 141, 141, 246, 246, 248, 248, 262, 262, 262, 262, 360, 360, 368, 368, 370, 370, 371, 371, 380, 380, 383, 383, 541, 541, 542, 542, 788, 788, 791, 791, 806, 806, 817, 817, 822, 822, 841, 841], "q = (1/2, 1/2, 1/2)": [44, 44, 44, 44, 48, 48, 48, 48, 53, 53, 53, 53, 59, 59, 59, 59, 73, 73, 73, 73, 82, 82, 82, 82, 91, 91, 91, 91, 102, 102, 102, 102, 104, 104, 104, 104, 110, 110, 110, 110, 122, 122, 122, 122, 138, 138, 138, 138, 248, 248, 248, 248, 262, 262, 262, 262, 363, 363, 363, 363, 369, 369, 369, 369, 379, 379, 379, 379, 542, 542, 542, 542, 789, 789, 789, 789, 809, 809, 809, 809, 838, 838, 838, 838]}, "dispersion_cm-1": {"(ζ, 0, 0)": {"ζ = 0": [0, 0, 0, 43, 45, 47, 49, 50, 52, 54, 56, 57, 61, 62, 62, 63, 65, 66, 68, 70, 71, 75, 80, 82, 83, 83, 87, 89, 94, 95, 101, 101, 104, 104, 107, 108, 112, 113, 113, 116, 116, 118, 121, 121, 122, 134, 140, 178, 245, 249, 250, 250, 252, 254, 254, 260, 363, 364, 364, 368, 370, 371, 373, 373, 373, 375, 375, 380, 542, 542, 542, 543, 787, 791, 796, 797, 797, 798, 798, 819, 823, 834, 842, 865], "ζ = 1/4*": [18, 19, 30, 42, 45, 45, 48, 50, 52, 53, 53, 56, 58, 60, 61, 64, 66, 66, 69, 70, 74, 79, 79, 79, 80, 86, 86, 87, 94, 95, 101, 102, 103, 104, 106, 109, 111, 113, 114, 115, 117, 117, 117, 120, 129, 138, 143, 173, 246, 250, 251, 251, 252, 253, 253, 260, 362, 364, 365, 368, 371, 371, 371, 373, 373, 374, 374, 377, 542, 542, 543, 544, 788, 790, 796, 797, 797, 798, 798, 817, 828, 836, 846, 862], "ζ = 1/2": [34, 34, 35, 35, 45, 45, 50, 50, 51, 51, 57, 57, 59, 59, 60, 60, 68, 68, 69, 69, 71, 71, 79, 79, 86, 86, 87, 87, 95, 95, 102, 102, 104, 104, 106, 106, 112, 112, 114, 114, 117, 117, 118, 118, 134, 134, 160, 160, 248, 248, 252, 252, 252, 252, 257, 257, 363, 363, 367, 367, 371, 371, 372, 372, 373, 373, 373, 373, 542, 542, 544, 544, 789, 789, 796, 796, 797, 797, 805, 805, 836, 836, 855, 855]}, "(0, ζ, 0)": {"ζ = 0": [0, 0, 0, 43, 45, 47, 49, 50, 52, 54, 55, 57, 61, 62, 62, 63, 65, 66, 67, 70, 71, 75, 82, 83, 83, 87, 87, 89, 94, 97, 101, 101, 104, 104, 107, 108, 112, 112, 113, 114, 116, 118, 121, 121, 122, 134, 144, 172, 245, 249, 250, 250, 252, 254, 254, 260, 363, 364, 364, 367, 370, 372, 373, 373, 373, 373, 375, 380, 542, 542, 542, 543, 787, 791, 797, 797, 798, 798, 810, 819, 823, 836, 842, 851], "ζ = 1/4*": [24, 24, 41, 45, 45, 48, 48, 50, 51, 55, 57, 57, 58, 58, 63, 63, 65, 68, 69, 70, 72, 79, 83, 84, 86, 87, 88, 89, 95, 98, 101, 103, 105, 106, 107, 108, 109, 112, 113, 114, 119, 120, 121, 122, 123, 129, 135, 163, 244, 247, 249, 253, 255, 257, 259, 261, 362, 363, 365, 367, 370, 370, 371, 374, 376, 376, 381, 381, 542, 542, 542, 542, 787, 789, 793, 800, 801, 803, 813, 819, 820, 829, 835, 849], "ζ = 1/2": [41, 41, 42, 42, 47, 47, 51, 51, 54, 54, 55, 55, 59, 59, 60, 60, 72, 72, 72, 72, 76, 76, 78, 78, 88, 88, 92, 92, 98, 98, 102, 102, 105, 105, 109, 109, 109, 109, 113, 113, 123, 123, 123, 123, 127, 127, 141, 141, 246, 246, 249, 249, 261, 261, 263, 263, 362, 362, 365, 365, 369, 369, 373, 373, 377, 377, 385, 385, 542, 542, 542, 542, 789, 789, 793, 793, 806, 806, 815, 815, 823, 823, 839, 839]}, "(0, 0, ζ)": {"ζ = 0": [0, 0, 0, 43, 46, 47, 49, 50, 52, 54, 55, 57, 61, 62, 62, 63, 65, 67, 67, 70, 70, 75, 80, 82, 83, 83, 87, 89, 94, 95, 101, 104, 104, 107, 107, 112, 112, 113, 114, 115, 116, 116, 118, 121, 121, 134, 144, 172, 245, 249, 250, 250, 252, 254, 254, 261, 363, 364, 365, 367, 370, 371, 372, 373, 373, 373, 376, 380, 542, 542, 542, 543, 787, 796, 797, 797, 798, 798, 810, 819, 823, 836, 842, 846], "ζ = 1/4*": [14, 14, 24, 37, 38, 49, 52, 52, 53, 53, 55, 59, 59, 61, 62, 64, 64, 65, 68, 68, 69, 75, 80, 82, 83, 84, 86, 89, 94, 94, 101, 104, 105, 107, 107, 111, 111, 113, 114, 116, 116, 116, 117, 118, 122, 131, 151, 170, 245, 249, 250, 250, 253, 254, 254, 259, 362, 363, 367, 368, 370, 371, 372, 372, 373, 373, 377, 380, 542, 542, 542, 543, 788, 796, 796, 796, 797, 798, 811, 817, 827, 837, 840, 845], "ζ = 1/2": [27, 27, 27, 27, 46, 46, 52, 52, 53, 53, 55, 55, 60, 60, 61, 61, 66, 66, 67, 67, 71, 71, 81, 81, 85, 85, 87, 87, 93, 93, 103, 103, 107, 107, 109, 109, 111, 111, 114, 114, 117, 117, 117, 117, 125, 125, 162, 162, 247, 247, 250, 250, 254, 254, 256, 256, 362, 362, 368, 368, 371, 371, 372, 372, 373, 373, 379, 379, 542, 542, 543, 543, 792, 792, 796, 796, 798, 798, 814, 814, 833, 833, 842, 842]}}, "density_of_states": {"bin_width_cm-1": 50, "percent_of_modes": [8, 27, 21, 1, 3, 6, 0, 14, 0, 0, 5, 0, 0, 0, 0, 6, 8, 0]}, "mean_frequency_cm-1": 267, "mean_frequency_by_element_cm-1": {"Cs": 65, "Be": 714, "F": 257}, "debye_temperature_of_the_mean_frequency_K": 512, "widest_gap_cm-1": 243, "branch_groups": [{"branches": 48, "range_cm-1": [0, 178], "kinetic_energy_percent": {"Cs": 50, "F": 48}}, {"branches": 8, "range_cm-1": [244, 263], "kinetic_energy_percent": {"F": 100}}, {"branches": 12, "range_cm-1": [360, 385], "kinetic_energy_percent": {"F": 94}}, {"branches": 4, "range_cm-1": [541, 544], "kinetic_energy_percent": {"F": 100}}, {"branches": 12, "range_cm-1": [787, 865], "kinetic_energy_percent": {"Be": 84, "F": 16}}], "zero_point_energy_meV_per_atom": 49.7, "vibrational_free_energy_meV_per_atom": {"50 K": 49, "100 K": 43, "200 K": 23, "298 K": -7, "600 K": -137, "1000 K": -365}, "vibrational_entropy_J_per_K_mol_atoms": {"50 K": 5.9, "100 K": 13.9, "200 K": 25.1, "298 K": 32.9, "600 K": 48.5, "1000 K": 60.8}, "isochoric_heat_capacity_J_per_K_mol_atoms": {"50 K": 9.0, "100 K": 13.9, "200 K": 18.4, "298 K": 20.7, "600 K": 23.5, "1000 K": 24.4}, "isochoric_specific_heat_at_298_K_J_per_g_K": 0.413, "mean_on_site_force_constant_N_per_m": {"Cs": 38, "Be": 299, "F": 111}, "rms_displacement_along_one_axis_at_298_K_Å": {"Cs": 0.141, "Be": 0.126, "F": 0.161}, "rms_displacement_along_one_axis_at_0_K_Å": {"Cs": 0.047, "Be": 0.066, "F": 0.076}, "rms_displacement_by_axis_at_298_K_Å": {"Cs": {"a": 0.142, "b": 0.14, "c": 0.141}, "Be": {"a": 0.127, "b": 0.125, "c": 0.125}, "F": {"a": 0.157, "b": 0.163, "c": 0.162}}}, "structure": {"cell": {"a": 8.155, "b": 6.129, "c": 10.698}, "sites": [["Cs", "4c", 0.0149, 0.25, 0.1878], ["Cs", "4c", 0.3369, 0.25, 0.905], ["Be", "4c", 0.256, 0.25, 0.5838], ["F", "4c", 0.1947, 0.25, 0.4454], ["F", "4c", 0.4458, 0.25, 0.5918], ["F", "8d", 0.1872, 0.0425, 0.6494]], "relaxed_in": "r²SCAN", "starting_structure": "a calculated one from the Materials Project"}, "ground_state": {"method": "r²SCAN", "program": "dft", "energy_above_hull_meV_per_atom": 0, "magnetic_order": "none"}, "notes_on_the_results": {"notes": ["The zone's boundary is listed only where a wave doubles the cell. The softest mode there has 79% of its kinetic energy on Cs and 19% on F, and moves the atoms mostly along b.", "The remaining notes are on the crystal's structure and ground state.", "Learned potentials relaxed some other structures of this formula and put them higher, and DFT didn't calculate them, so one may still be lower."]}, "run_times": {"this_property": ["r²SCAN single point (28 atoms, 32 k-points): 27 s on 4 vCPUs (AMD EPYC).", "r²SCAN single point, 109 runs: from 8 s (28 atoms, 32 k-points) to 36 s (56 atoms, 16 k-points) on 16 vCPUs (AMD EPYC), summing to 38 min.", "r²SCAN DFPT permittivity and Born charges with their ground state (28 atoms, 24 k-points, further k-points of its own for the field's response): 18 s on 16 vCPUs (AMD EPYC).", "phonopy, phonon spectrum and thermal properties from given force constants (28 atoms): 5 s on 4 vCPUs (AMD EPYC).", "phonopy, phonon density of states from given force constants (28 atoms): 3 s on 4 vCPUs (AMD EPYC).", "phonopy, phonon dispersion from given force constants (28 atoms): 2 s on 4 vCPUs (AMD EPYC).", "Together these used 10 vCPU-hours."]}}